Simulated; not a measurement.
{"step": "HCOOH* → CHOH* + O*", "face": "Ru(10-11)", "about": "Part of a network of reactions for the thermal atomic layer deposition of Ru on itself. The slab was cut from the crystal at rev-vdW-DF2's lattice (a = 2.711, c = 4.276 Å), and is 6.5 Å thick, with its lowest 50% of atoms held. In rev-vdW-DF2 its surface energy is 10% above that of the lowest face that was tried, (0001). In rev-vdW-DF2's tests of this slab with Cl, CO and an adatom, a finer k-mesh than the energies' moved an energy of adsorption by up to 0.02 eV (1.0%), a wider cell (where the site was the same) by 0.008 eV (0.4%), and more held layers by 0.09 eV (4.8%), where the percentages are of those energies' mean size.", "method": "Plane-wave PAW DFT in our DFT code. rev-vdW-DF2 made the structures and vibrations, from starts that learned potentials proposed, and r²SCAN+rVV10, optB88-vdW and RPBE are single points on those structures. optB88-vdW is close kin to rev-vdW-DF2, so their agreement shows little, and RPBE has no dispersion, so it binds large fragments too weakly. A star marks what is adsorbed. Each fragment is alone in its cell on a clean face, where a film that grows is crowded and rough. Energies are electronic, with no zero-point energy unless they say so. The slab is Ru56, with its lowest 28 atoms held, in a cell of 0.93 nm² by 22.5 Å, with a dipole correction. Its k-mesh is 2×2 shifted for structures and 3×3 for energies, which are extrapolated from a Gaussian smearing of 0.2 eV. Each energy had a search for lower electronic states. rev-vdW-DF2's also tested for a magnet, and the other methods have spin only where it found one. Wavenumbers are with the slab held still, so by the reduced mass the stretch of a bond to one of its atoms is too low, by up to about half where that atom is much the lighter. Reactants and products are each at their lowest found, and apart, from runs that aren't among those timed here. Free molecules and solids were relaxed in rev-vdW-DF2 too, in cells and meshes of their own, and each method has one cutoff for them and the slab. Atoms count as bonded within 1.22 times the sum of their covalent radii plus 0.1 Å, and hollows of different stacking aren't told apart.", "search": "The learned potential PET-MAD began 18 scans and 40 guesses with the bonds half made, and refined the lowest, which it also tried at 24 other places. Another learned potential climbed from 32 copies of the lowest tops. DFT tried 4 of the lowest paths, and a lower one may exist. Moves between sites and conformers are taken to be faster than the step. One calculator jumped between all these structures, which is the likely cause of any warning on its trajectory's energy.", "known_errors": ["Against 15 barriers of small molecules on Ru, Rh, Ir and NiAl, derived from measurements (three are those of functionals that match molecular beams, one of them RPBE), the mean absolute error was 0.41 eV (46% of the mean size) in rev-vdW-DF2, 0.50 (55%) in r²SCAN+rVV10, 0.35 (39%) in optB88-vdW and 0.16 (18%) in RPBE. On average rev-vdW-DF2 put the 7 from the gas 0.56 eV (77%) too low, the 5 splittings on the surface 0.29 eV (31%) too low and the 3 recombinations 0.28 eV (22%) too high. In rev-vdW-DF2, 29 differences between them of over 0.2 eV (0.87 on average) were 58% off, and 86% had the right sign. So rev-vdW-DF2 missed our pass mark (0.2 eV and 25%, with differences under 50% off and 85% right in sign). RPBE met it. Trends between faces are barely tested. No measured case had a halogen, a precursor or a large ligand, or was on Mo or a silicide.", "A random 162 steps were searched again on PET-MAD alone, about three times as hard and from another seed. In rev-vdW-DF2 its top was over 0.1 eV lower (about 14% of a typical barrier) in 24, and that much higher in 11. Only 10 of the lower ones were converged saddles that lead to the products, and those were at most 0.5 eV lower.", "As a test of the program alone, VASP made r²SCAN+rVV10 single points on the same structures for 1099 steps of smaller fragments without spin. Its barriers differed from our DFT code's by a mean 0.004 eV (0.6% of their mean size), and by at most 0.03."], "outcome": "The top is a saddle that was converged on DFT's forces, with a negative curvature along its mode. DFT relaxations from its two sides gave the structures before and after it. Those could stop at 0.05 eV/Å, so either may be a shelf and no true minimum.", "top_above_the_reactants_eV": {"rev-vdW-DF2": 0.57, "r²SCAN+rVV10": 0.64, "optB88-vdW": 0.56, "RPBE": 0.46, "range": "0.18 eV, 32% of their mean size (0.08 eV without RPBE)"}, "top_above_the_free_molecule_eV": {"rev-vdW-DF2": -0.51, "r²SCAN+rVV10": -0.71, "optB88-vdW": -0.51, "RPBE": 0.45, "range": "1.16 eV, 213% of their mean size (0.20 eV without RPBE)", "signs": "differ, but only by RPBE's"}, "reaction_energy_eV": {"rev-vdW-DF2": -0.71, "r²SCAN+rVV10": -0.72, "optB88-vdW": -0.67, "RPBE": -0.75, "range": "0.08 eV, 11% of their mean size (0.05 eV without RPBE)", "signs": "agree"}, "rates": {"about": "By transition-state theory, at kT/h over the highest in free energy of the top and the two sides, with no tunnelling, diffusion or count of equivalent paths. Where two fragments meet, a constant is per site, and is to be multiplied by both coverages. The adsorbate's atoms vibrate harmonically on a rigid slab, with imaginary modes and those under 50 cm⁻¹ raised to that, which understates the entropy of what is loosely bound.", "°C": [200, 300, 400], "forward": {"rev-vdW-DF2_zero_point_change_to_the_top_eV": -0.04, "rev-vdW-DF2_prefactor_over_the_top_at_300_°C_per_s": "2.7e+13", "log10_rate_constant_per_s": {"rev-vdW-DF2": [7.7, 8.8, 9.5], "r²SCAN+rVV10": [6.9, 8.1, 8.9], "optB88-vdW": [7.8, 8.9, 9.6], "RPBE": [8.9, 9.8, 10.4], "range": [2.0, 1.7, 1.5], "range_without_RPBE": [0.9, 0.8, 0.7]}}, "backward": {"rev-vdW-DF2_zero_point_change_to_the_top_eV": 0.01, "rev-vdW-DF2_prefactor_over_the_top_at_300_°C_per_s": "1.9e+13", "log10_rate_constant_per_s": {"rev-vdW-DF2": [-0.5, 1.9, 3.6], "r²SCAN+rVV10": [-1.5, 1.1, 2.9], "optB88-vdW": [0.1, 2.4, 4.0], "RPBE": [0.2, 2.5, 4.2], "range": [1.7, 1.4, 1.3], "range_without_RPBE": [1.6, 1.3, 1.1]}}, "from_the_gas": {"about": "Of an ideal gas that is trapped at every collision, and then either leaves or takes this step, on 15 sites a nm².", "collisions_per_site_and_s_at_10_Pa": [12000.0, 11000.0, 10000.0], "log10_chance_per_collision": {"rev-vdW-DF2": [-0.1, -0.3, -0.6], "r²SCAN+rVV10": [0.0, 0.0, 0.0], "optB88-vdW": [-0.1, -0.3, -0.7], "RPBE": [-9.3, -8.4, -7.7], "range": [9.3, 8.4, 7.7], "range_without_RPBE": [0.1, 0.3, 0.7]}}}, "in_rev-vdW-DF2": {"apart": {"HCOOH*": "O to 2 Ru; C to 1 Ru; O to 1 Ru", "CHOH*": "C to 2 Ru; O to 1 Ru", "O*": "O to 3 Ru"}, "along_the_path": {"before": {"eV_against_the_top_on_the_structures_mesh": -0.33, "parting_O1–C2_Å": 1.42, "bonded": "O to 2 Ru; C to 2 Ru; H to 1 Ru"}, "top": {"eV_against_the_top_on_the_structures_mesh": 0.0, "parting_O1–C2_Å": 1.87, "bonded": "O to 2 Ru; C to 1 Ru"}, "after": {"eV_against_the_top_on_the_structures_mesh": -1.02, "parting_O1–C2_Å": 2.94, "bonded": "O to 3 Ru; C to 2 Ru"}}, "at_the_top": {"bonds_to_the_slab_Å": {"O1–Ru(s)": [1.97, 1.98], "C2–Ru(s)": [2.06]}, "own_bonds_Å": {"C2–H3": 1.1, "C2–O4": 1.34, "O4–H5": 0.98}, "bader_charge_e": -0.72, "bader_charges_e": {"O1": -0.81, "C2": 0.55, "H3": 0.07, "O4": -1.08, "H5": 0.55}, "work_function_eV": {"clean": 5.2, "with_it": 5.22}, "d_band_centre_of_the_bonded_atoms_when_clean_eV": -1.38, "largest_move_of_a_slab_atom_Å": 0.11, "wavenumbers_cm-1": "382i 69 156 217 259 420 470 484 580 999 1148 1178 1355 2944 3442", "structure_Å": "O1 0.00 0.00 1.38; C2 1.73 0.64 1.69; H3 2.04 -0.32 2.13; O4 1.60 1.53 2.68; H5 1.48 2.43 2.29; Ru(s) -0.38 -1.45 0.09; Ru(s) -0.44 1.40 0.06; Ru(s) 2.24 1.28 -0.20"}}, "notes": ["No barrier was sought between the gas and its adsorbed state."], "run_times": ["a search for a fragment's poses with the learned potential PET-MAD (61 atoms): 352 s on 16 vCPUs (AMD EPYC).", "a search for a step's saddles with the learned potential PET-MAD (61 atoms): 484 s on 16 vCPUs (Intel Xeon).", "rev-vdW-DF2 search for a saddle and its ends in our DFT code, with the learned potential PET-MAD choosing the steps, 2 runs (61 atoms): 573 to 736 s each on 16 vCPUs (AMD EPYC, Intel Xeon).", "rev-vdW-DF2 relaxation of a slab in our DFT code (56 atoms): 27 s on 16 vCPUs (AMD EPYC).", "rev-vdW-DF2 single point on a slab in our DFT code, with a search for lower electronic states, 3 runs (56 to 61 atoms): 19 to 238 s each on 16 vCPUs (AMD EPYC).", "r²SCAN+rVV10 single point on a slab in our DFT code, with a search for lower electronic states, 2 runs (56 to 61 atoms): 134 to 140 s each on 16 vCPUs (AMD EPYC).", "optB88-vdW single point on a slab in our DFT code, with a search for lower electronic states, 2 runs (56 to 61 atoms): 39 to 45 s each on 16 vCPUs (AMD EPYC, Intel Xeon).", "RPBE single point on a slab in our DFT code, with a search for lower electronic states, 2 runs (56 to 61 atoms): 40 to 65 s each on 16 vCPUs (AMD EPYC, Intel Xeon).", "searches for saddles and their ends with a learned potential, and not DFT (61 atoms): 23 s on one shared H100.", "rev-vdW-DF2 force constants of an adsorbate by finite differences in our DFT code (61 atoms): 574 s on 16 vCPUs (AMD EPYC)."]}